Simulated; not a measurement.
{"material": "amorphous SiO₂/largely crystalline HfO₂ with an oxide layer of 50% La and 50% Lu, at 10.9×10¹⁴ cations/cm²", "family": "thinner and thicker dipole layers between amorphous silica and largely crystalline hafnia", "design": {"dopant": "La", "codopant": "Lu", "share": 50, "cations": 12}, "added_cations_1e14_per_cm2": {"La": 5.44, "Lu": 5.44}, "method": "Learned potentials made this structure. NEP89 quenched the two films, and PET-MAD relaxed them, and then, with every mass set to 25 u, melted the middle of the stack at 5000 K, held it at 3200 K for 4.5 ps, cooled it to 1400 K in 9 ps and then to 100 K, and relaxed it. r²SCAN at 500 eV (PAW, Γ point, dipole correction) then relaxed it for up to 12 steps, towards 0.12 eV/Å. Atoms tagged 0 stayed where the potentials put them, and those tagged 2 moved as one body. The undoped stacks' and crystalline oxides' values were calculated beforehand in the DFT code, with the same PAW files. A threshold shift is the vacuum step of a blank, which is the same stack with a layer of HfO₂, less this stack's. The blank's layer has as many cations as this one. What HSE06 adds to the blank is taken from a blank with eight. No cell was tested for whether bonds still join the silica to the hafnia.", "check_against_measurements": "At this dose the method failed its check. With La, Al and Y, mean shifts from the blank were 0.37 V off, where predicting no shift gives 0.29, though the three came out in the measured order. From the stack with no layer, which wasn't the check's zero, they were 0.20 V off. The measured values were interpolated or scaled from other doses, and the other elements and quantities are unchecked at this one. Measured with La alone, in other stacks: −55 mV for each 10¹⁴/cm² (Suarez-Segovia et al., IEEE Electron Device Letters), and −0.35 V from a cap of unknown dose (Sato et al., VLSI Symposium 2008). No measured shift was compared for Lu.", "limits": "There is no silicon channel, gate metal or fixed charge, and the layer was put at the interface by hand. The potentials have no explicit long-range electrostatics. PET-MAD's energies favour large dipoles more than r²SCAN's do, so it probably exaggerates differences between layers. The slab's free faces can set its gap. The melt's height is fixed by an assumed volume for each oxide, which the added thickness mostly repeats.", "note": "This is one small glass. Its step scatters from glass to glass by 0.6 to 1.2 V, depending on the layer, so only the mean of many is a prediction. A state's shares are as the DFT code divides it among the atoms, and another division would give other shares.", "zero_of_the_shifts": "The blank only adds HfO₂ to HfO₂, which should shift nothing, yet its vacuum step lies 0.41 ± 0.05 V from that of the stack with no layer, for an unknown cause. So the zero of these shifts is unsure by about that much, and those from the blank were mostly more negative than the measured ones.", "threshold_shift_of_all_cells_V": {"mean": -0.626, "standard_error": 0.07, "cells": 127, "mean_from_the_stack_with_no_layer": -0.213}, "r2SCAN": {"vacuum_step_hafnia_less_silica_eV": -1.298, "slab_gap_eV": 4.068, "highest_filled_state_shares": {"Si": 0.01, "O": 0.91, "Hf": 0.0, "La": 0.02, "Lu": 0.05}, "lowest_empty_state_shares": {"Si": 0.0, "O": 0.4, "Hf": 0.6, "La": 0.0, "Lu": 0.0}, "threshold_shift_V": 0.593, "largest_force_left_eV_per_angstrom": 0.393, "dopants": {"La": {"effective_coordination_number": 4.88, "oxygen_bond_angstrom": 2.405, "share_of_its_oxygens_on_Si": 0.5, "share_of_its_oxygens_on_Hf": 0.38}, "Lu": {"effective_coordination_number": 4.75, "oxygen_bond_angstrom": 2.172, "share_of_its_oxygens_on_Si": 0.54, "share_of_its_oxygens_on_Hf": 0.35}}, "Si_O_Si_bridges": 39, "oxygens_on_one_Si": 18, "O_O_bonds": 0}, "structure_from_the_learned_potentials": {"cell_angstrom": [10.5, 10.5, 31.0], "elements": "Si Si O O Si O Si O O O O O Si O O O Si O O O O Si O O Si O O O O O Si O O O O O O Si O O Si O O O Si O O O O O O Si O Si O O O Si O Si Si O Si Si Si Si Si O Si O Si O O O O Hf O Hf O O Hf O O Hf Hf Hf O Hf Hf O Hf O O O O O O O O Hf Hf O O O Hf Hf O Hf O O O O O Hf O O Hf Hf O O O Hf O O O O O Hf O O O Hf Hf O O O O Hf Hf Hf O O O O La O O O O La O Lu O O Lu O Lu O O Lu O O O O O La O La La Lu O La O Lu", "tags": "111011001010100101001111001110011000111011100111001000000111101000000110222122221111121121111222212122212212221121122211112111211122212211212121111111111111111111111111111111", "positions_angstrom": [[1.162, 4.388, 14.469], [0.694, 9.671, 15.729], [9.772, 8.014, 9.866], [8.092, 8.083, 7.89], [0.0, 2.003, 8.957], [5.733, 1.908, 18.673], [3.524, 4.917, 7.915], [3.116, 3.634, 6.971], [3.603, 0.412, 10.885], [4.098, 6.416, 5.423], [4.015, 3.096, 11.454], [0.769, 2.7, 5.994], [6.868, 8.433, 13.847], [2.774, 8.664, 6.393], [2.64, 6.227, 7.556], [8.139, 4.334, 11.087], [5.498, 5.743, 6.055], [10.182, 2.583, 10.464], [1.29, 6.825, 5.467], [4.812, 10.078, 5.987], [5.776, 1.316, 12.026], [4.178, 4.65, 10.898], [1.73, 3.387, 13.332], [5.548, 7.736, 14.516], [6.309, 0.128, 6.181], [5.06, 5.32, 7.562], [7.965, 9.67, 10.323], [3.58, 5.67, 11.967], [3.306, 4.707, 9.501], [6.863, 2.955, 7.625], [2.055, 2.389, 6.95], [5.182, 1.9, 9.428], [2.883, 8.371, 10.181], [10.346, 6.828, 7.808], [1.585, 2.335, 8.508], [8.13, 5.674, 8.903], [10.489, 10.041, 11.394], [9.914, 3.552, 16.832], [8.723, 2.43, 16.912], [6.619, 6.899, 5.999], [8.59, 2.744, 10.989], [10.038, 0.394, 8.977], [0.224, 3.427, 15.427], [3.594, 10.123, 8.422], [2.75, 7.057, 6.162], [7.156, 7.076, 10.759], [5.734, 4.918, 10.402], [6.496, 9.059, 12.378], [6.418, 1.572, 5.422], [9.166, 7.465, 5.568], [7.718, 1.967, 9.834], [3.431, 10.082, 6.816], [10.021, 4.987, 6.057], [7.791, 7.989, 6.282], [2.642, 0.963, 6.452], [6.151, 4.342, 5.448], [6.517, 0.387, 7.766], [6.764, 8.686, 10.831], [8.158, 7.506, 13.729], [3.861, 9.575, 9.914], [4.668, 1.668, 10.96], [9.66, 3.036, 7.977], [7.243, 5.485, 10.318], [9.029, 7.041, 8.729], [10.364, 6.546, 6.198], [6.956, 3.012, 5.991], [6.589, 1.735, 8.652], [8.534, 3.008, 5.595], [9.867, 3.431, 6.402], [8.674, 2.023, 12.437], [9.592, 9.711, 10.132], [7.341, 9.453, 5.729], [5.978, 7.363, 25.572], [8.37, 9.112, 23.564], [3.171, 0.362, 25.519], [5.622, 7.095, 20.381], [5.649, 2.113, 23.761], [9.787, 0.359, 24.05], [5.978, 0.363, 25.572], [3.121, 9.113, 23.562], [0.606, 7.364, 19.838], [7.221, 7.595, 21.496], [3.822, 0.4, 21.781], [2.973, 2.241, 21.407], [7.794, 5.943, 18.118], [7.122, 9.112, 25.149], [1.416, 1.744, 20.246], [8.282, 1.91, 21.394], [4.536, 7.362, 24.045], [4.288, 3.398, 16.714], [3.171, 8.982, 21.352], [1.853, 7.284, 21.474], [9.273, 6.052, 19.596], [5.649, 5.612, 23.76], [3.12, 2.114, 23.563], [0.729, 0.359, 25.575], [3.12, 5.616, 23.563], [6.509, 4.427, 18.105], [8.419, 3.863, 25.524], [8.442, 5.785, 21.455], [1.874, 5.61, 25.15], [5.978, 3.864, 25.574], [0.399, 9.111, 23.762], [9.664, 8.886, 19.697], [7.123, 5.612, 25.15], [1.874, 2.11, 25.15], [7.014, 9.776, 14.786], [7.123, 2.111, 25.15], [0.728, 3.86, 25.578], [3.169, 3.862, 25.518], [4.403, 10.095, 17.655], [4.298, 7.277, 21.955], [8.37, 2.113, 23.566], [5.86, 10.476, 19.078], [0.383, 5.748, 14.116], [3.17, 7.363, 25.521], [9.786, 7.36, 24.05], [4.537, 3.863, 24.046], [1.664, 3.779, 21.81], [9.37, 3.882, 21.721], [9.722, 7.345, 21.898], [2.813, 5.466, 21.439], [0.398, 5.61, 23.763], [9.533, 0.338, 21.989], [2.059, 8.804, 15.542], [2.011, 9.063, 19.729], [0.398, 2.111, 23.765], [5.472, 3.714, 19.882], [4.202, 5.652, 19.823], [1.398, 5.299, 19.882], [0.73, 7.36, 25.575], [1.875, 9.109, 25.149], [9.786, 3.86, 24.051], [4.811, 8.984, 20.129], [8.419, 7.363, 25.525], [8.419, 0.361, 25.523], [3.57, 3.019, 19.585], [8.61, 9.118, 21.393], [4.538, 0.364, 24.047], [0.398, 3.425, 20.121], [5.648, 9.113, 23.759], [7.414, 0.066, 20.518], [8.37, 5.614, 23.565], [9.264, 5.058, 16.875], [9.381, 0.244, 18.175], [9.259, 2.202, 19.711], [0.199, 0.189, 14.594], [6.527, 2.654, 21.125], [2.898, 1.496, 15.289], [1.524, 7.001, 11.132], [9.957, 8.713, 16.163], [9.396, 6.892, 15.251], [1.065, 10.471, 17.174], [4.037, 7.225, 16.924], [2.679, 8.732, 17.624], [6.037, 2.443, 14.762], [6.001, 8.396, 16.615], [5.425, 9.076, 10.021], [2.554, 4.864, 15.267], [7.053, 1.077, 13.563], [1.364, 7.087, 18.025], [4.298, 3.907, 21.877], [7.174, 10.072, 17.709], [7.599, 6.968, 16.451], [6.766, 5.322, 20.472], [0.767, 1.23, 12.791], [6.496, 7.473, 18.638], [2.903, 1.612, 17.484], [2.892, 5.277, 17.72], [3.886, 3.069, 14.604], [1.97, 8.019, 12.847], [3.27, 7.129, 14.301], [0.6, 3.381, 17.991], [6.464, 2.739, 16.821]]}, "structure_after_r2SCAN": {"cell_angstrom": [10.5, 10.5, 31.0], "elements": "Si Si O O Si O Si O O O O O Si O O O Si O O O O Si O O Si O O O O O Si O O O O O O Si O O Si O O O Si O O O O O O Si O Si O O O Si O Si Si O Si Si Si Si Si O Si O Si O O O O Hf O Hf O O Hf O O Hf Hf Hf O Hf Hf O Hf O O O O O O O O Hf Hf O O O Hf Hf O Hf O O O O O Hf O O Hf Hf O O O Hf O O O O O Hf O O O Hf Hf O O O O Hf Hf Hf O O O O La O O O O La O Lu O O Lu O Lu O O Lu O O O O O La O La La Lu O La O Lu", "tags": "111011001010100101001111001110011000111011100111001000000111101000000110222122221111121121111222212122212212221121122211112111211122212211212121111111111111111111111111111111", "positions_angstrom": [[1.526, 3.8, 14.301], [0.82, 8.911, 15.802], [9.777, 7.994, 9.86], [8.092, 8.083, 7.89], [0.011, 2.053, 9.012], [6.291, 1.198, 18.604], [3.524, 4.917, 7.915], [3.116, 3.634, 6.971], [3.518, 0.42, 10.876], [4.098, 6.416, 5.423], [4.114, 3.146, 11.428], [0.769, 2.7, 5.994], [7.121, 8.13, 13.832], [2.774, 8.664, 6.393], [2.64, 6.227, 7.556], [8.082, 4.352, 11.095], [5.498, 5.743, 6.055], [10.141, 2.709, 10.449], [1.29, 6.825, 5.467], [4.812, 10.078, 5.987], [5.538, 1.201, 12.213], [4.16, 4.679, 10.866], [2.138, 2.714, 13.28], [5.82, 7.303, 14.414], [6.309, 0.128, 6.181], [5.06, 5.32, 7.562], [8.046, 9.699, 10.428], [3.51, 5.694, 11.923], [3.294, 4.674, 9.482], [6.863, 2.955, 7.625], [2.055, 2.389, 6.95], [5.198, 1.83, 9.474], [2.915, 8.368, 10.161], [10.346, 6.828, 7.808], [1.585, 2.335, 8.508], [8.13, 5.674, 8.903], [10.679, 9.748, 11.438], [10.227, 2.877, 16.685], [9.026, 1.772, 16.749], [6.619, 6.899, 5.999], [8.57, 2.76, 10.981], [10.101, 0.417, 9.122], [0.695, 2.839, 15.378], [3.594, 10.123, 8.422], [2.75, 7.057, 6.162], [7.185, 7.105, 10.72], [5.696, 5.027, 10.389], [6.669, 8.968, 12.456], [6.418, 1.572, 5.422], [9.166, 7.465, 5.568], [7.713, 1.97, 9.81], [3.431, 10.082, 6.816], [10.021, 4.987, 6.057], [7.791, 7.989, 6.282], [2.642, 0.963, 6.452], [6.151, 4.342, 5.448], [6.517, 0.387, 7.766], [6.822, 8.7, 10.86], [8.383, 7.172, 13.58], [3.877, 9.592, 9.912], [4.633, 1.66, 10.992], [9.66, 3.036, 7.977], [7.231, 5.501, 10.304], [9.029, 7.041, 8.729], [10.364, 6.546, 6.198], [6.956, 3.012, 5.991], [6.589, 1.735, 8.652], [8.534, 3.008, 5.595], [9.867, 3.431, 6.402], [8.488, 1.986, 12.364], [9.678, 9.688, 10.204], [7.341, 9.453, 5.729], [6.206, 6.494, 25.473], [8.598, 8.242, 23.466], [3.398, -0.507, 25.421], [5.858, 6.23, 20.259], [5.877, 1.243, 23.662], [10.015, -0.51, 23.951], [6.205, -0.506, 25.473], [3.349, 8.244, 23.464], [0.818, 6.54, 19.817], [7.432, 6.748, 21.386], [4.116, -0.47, 21.667], [3.199, 1.367, 21.281], [8.117, 5.164, 17.964], [7.35, 8.242, 25.051], [1.63, 0.965, 20.103], [8.514, 1.058, 21.314], [4.764, 6.493, 23.946], [4.456, 2.707, 16.639], [3.4, 8.113, 21.282], [2.099, 6.415, 21.428], [9.518, 5.145, 19.521], [5.877, 4.742, 23.661], [3.348, 1.244, 23.464], [0.956, -0.51, 25.477], [3.348, 4.746, 23.464], [6.807, 3.718, 18.026], [8.646, 2.994, 25.425], [8.656, 4.932, 21.367], [2.101, 4.74, 25.051], [6.205, 2.994, 25.475], [0.626, 8.242, 23.663], [9.81, 8.024, 19.577], [7.351, 4.742, 25.052], [2.101, 1.241, 25.051], [7.303, 9.383, 14.842], [7.35, 1.242, 25.052], [0.956, 2.991, 25.479], [3.396, 2.993, 25.42], [4.32, 9.729, 17.839], [4.555, 6.41, 21.85], [8.598, 1.244, 23.467], [5.913, 9.809, 19.099], [0.656, 5.123, 13.915], [3.398, 6.494, 25.422], [10.014, 6.491, 23.952], [4.765, 2.994, 23.947], [1.909, 2.935, 21.7], [9.61, 3.031, 21.648], [9.945, 6.501, 21.797], [3.064, 4.607, 21.333], [0.626, 4.741, 23.665], [9.759, -0.53, 21.889], [2.209, 8.072, 15.642], [2.11, 8.29, 19.805], [0.625, 1.241, 23.666], [5.757, 2.857, 19.812], [4.445, 4.774, 19.689], [1.658, 4.479, 19.789], [0.958, 6.491, 25.476], [2.102, 8.24, 25.05], [10.014, 2.991, 23.952], [4.927, 8.064, 19.9], [8.647, 6.493, 25.426], [8.647, -0.508, 25.424], [3.956, 1.948, 19.499], [8.797, 8.274, 21.282], [4.765, -0.505, 23.948], [0.607, 2.642, 20.042], [5.876, 8.244, 23.661], [7.59, -0.756, 20.468], [8.598, 4.745, 23.466], [9.576, 4.382, 16.689], [9.42, -0.538, 18.123], [9.468, 1.381, 19.615], [0.464, -0.493, 14.705], [6.763, 1.81, 21.106], [3.26, 0.767, 14.981], [1.468, 7.22, 11.239], [10.081, 7.918, 16.114], [9.547, 6.193, 15.022], [1.156, 9.686, 17.26], [4.297, 6.662, 16.861], [2.88, 8.099, 17.733], [6.323, 1.977, 14.714], [6.284, 7.571, 16.582], [5.46, 9.163, 10.124], [2.921, 4.405, 15.041], [7.192, 0.668, 13.367], [1.628, 6.37, 18.02], [4.515, 3.043, 21.766], [7.156, 9.204, 17.761], [7.812, 6.165, 16.263], [6.955, 4.457, 20.498], [1.772, 0.217, 13.069], [6.793, 6.577, 18.542], [2.924, 1.015, 17.29], [3.175, 4.651, 17.546], [4.223, 2.478, 14.459], [2.261, 8.217, 12.941], [3.523, 6.755, 14.191], [0.828, 2.663, 17.91], [6.775, 2.067, 16.726]]}, "run_times": ["melt and quench of 2 cells with the learned potential PET-MAD, 64 runs (174 atoms): 2,757 to 5,370 s each on 4 vCPUs (AMD EPYC, Intel Xeon).", "r²SCAN relaxation, 128 runs (174 atoms): 119 to 1,285 s each on 16 vCPUs (AMD EPYC, Intel Xeon).", "HSE06 single point, 3 runs (174 atoms): 583 to 1,109 s each on 16 vCPUs (AMD EPYC, Intel Xeon)."]}